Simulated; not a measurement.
{"formula": "Pu2O2Te", "space_group": "I4/mmm", "property": "band gap", "method": {"name": "HSE06, without phonons or spin–orbit coupling", "program": "dft", "known_error": "We have no test on such magnets, and in our tests on four magnetic dioxides of actinides HSE06 missed the measured gap by 0.3 eV on average."}, "notes": ["The least direct gap is taken within one spin.", "HSE06 with spin–orbit coupling isn't set up here for magnets.", "Spin–orbit coupling, which is left out, splits a partly filled f shell, and may change this gap markedly.", "Coordinates of k are in the reciprocal axes of the conventional cell.", "The remaining notes are on the crystal's structure and ground state.", "A partly filled 5f shell has several states in r²SCAN, and a calculation can end in one that is up to 0.1 eV per atom above the lowest, with another gap and another ranking of the magnetic orders. In our tests, r²SCAN's volumes for metals with moments on plutonium ran from 6% too small to 10% too large.", "The ground state's moments on plutonium are the spins alone, without the orbital moments that spin–orbit coupling brings. The real moments on plutonium, and their order, may be quite different, and in many such metals they vanish.", "DFT can miss strong correlation in the 5f bands of plutonium, so the real states at the Fermi level may be quite different.", "Without a U, r²SCAN can turn an insulating oxide or halide with moments into a metal.", "r²SCAN can give a metal moments that are too large, or that the real one lacks, and can choose the wrong order."], "caution": "Some of these results are doubtful; see the notes after them.", "values": {"band_gap_eV": 1.65, "gap_type": "indirect", "valence_top_at": "Γ", "conduction_bottom_at": "zone-boundary point k = (0, 0, 1)", "least_direct_gap_eV": 1.85, "least_direct_gap_at": "zone-boundary point k = (0, 0, 1)", "band_gap_with_spin_orbit_eV": null}, "structure": {"cell": {"a": 3.998, "c": 12.718}, "sites": [["Pu", "4e", 0, 0, 0.3445], ["O", "4d", 0, 0.5, 0.25], ["Te", "2a", 0, 0, 0]], "relaxed_in": "r²SCAN", "starting_structure": "a calculated one from the Materials Project"}, "ground_state": {"method": "r²SCAN", "program": "dft", "energy_above_hull_meV_per_atom": 0, "band_gap_eV": 0.0, "band_gap_with_spin_orbit_eV": 0.0, "magnetic_order": "ferromagnetic", "kind_of_order_is_decided_in_this_method": false}, "notes_on_the_results": {"notes": ["Both edges belong to the majority spin.", "HSE06's state is the lower of two that were found with the d or f orbitals filled differently, by 4 meV per atom.", "The structure was relaxed as a metal's, since r²SCAN leaves it no gap.", "The remaining notes are on the crystal's structure and ground state.", "A distortion to a lower symmetry strains the crystal by up to 0.5% and shifts atoms by up to 0.04 Å, which is averaged out in the structure that is given."]}, "run_times": {"this_property": ["HSE06 single point with band energies, 2 runs (5 atoms, 135 k-points, bands at 14 k-points, spin-polarised): 12 to 16 min each on 16 vCPUs (AMD EPYC).", "PBEsol+U single point, 3 runs (5 atoms, 36 k-points, spin-polarised): 5 to 47 s each on 4 vCPUs, summing to 61 s.", "PBEsol+U search for the lowest filling of the orbitals (5 atoms, 36 k-points, spin-polarised, light settings): 3.5 min on 4 vCPUs (Intel Xeon 6975P-C).", "Together these used 7.8 vCPU-hours."]}}